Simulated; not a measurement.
{"material": "amorphous SiO₂/largely crystalline HfO₂ with an oxide layer of 75% Ta and 25% Y", "family": "dipole layers between amorphous silica and largely crystalline hafnia", "design": {"dopant": "Ta", "codopant": "Y", "share": 25}, "added_cations_1e14_per_cm2": {"Ta": 5.44, "Y": 1.81}, "method": "Learned potentials made this structure. NEP89 quenched the two films, and PET-MAD relaxed them, and then, with every mass set to 25 u, melted the middle of the stack at 5000 K, held it at 3200 K for 4.5 ps, cooled it to 1400 K in 9 ps and then to 100 K, and relaxed it. r²SCAN at 500 eV (PAW, Γ point, dipole correction) then relaxed it for up to 12 steps, towards 0.12 eV/Å. Atoms tagged 0 stayed where the potentials put them, and those tagged 2 moved as one body. The undoped stacks' and crystalline oxides' values were calculated beforehand in the DFT code, with the same PAW files. A threshold shift is the vacuum step of a blank, which is the same stack with a layer of HfO₂, less this stack's.", "check_against_measurements": "This method missed its check: for six elements, differences between mean shifts were 0.32 V off, where 0.25 was allowed and predicting no change gives 0.44. That supports a large change's direction, and not its size. The other quantities are unchecked. Measured with Y alone, in other stacks: −0.14 V for 0.1 nm of its oxide, and −0.22 V for 0.7 nm (Zheng et al., IEEE Transactions on Electron Devices, 2022).", "limits": "There is no silicon channel, gate metal or fixed charge, and the layer was put at the interface by hand. The potentials have no explicit long-range electrostatics. PET-MAD's energies favour large dipoles more than r²SCAN's do, so it probably exaggerates differences between layers. The slab's free faces can set its gap. The melt's height is fixed by an assumed volume for each oxide, which the added thickness mostly repeats.", "note": "This is one small glass. Its step scatters from glass to glass by 0.6 to 1.2 V, depending on the layer, so only the mean of many is a prediction. A state's shares are as the DFT code divides it among the atoms, and another division would give other shares.", "zero_of_the_shifts": "The blank only adds HfO₂ to HfO₂, which should shift nothing, yet its vacuum step lies 0.26 ± 0.05 V from that of the stack with no layer, for an unknown cause. So the zero of these shifts is unsure by about that much, and those from the blank were mostly more negative than the measured ones. This layer's mean shift is negative from the blank and positive from the stack with no layer, so the calculation doesn't show which way it moves a threshold.", "threshold_shift_of_all_cells_V": {"mean": -0.207, "standard_error": 0.069, "cells": 126, "mean_from_the_stack_with_no_layer": 0.056}, "r2SCAN": {"vacuum_step_hafnia_less_silica_eV": 0.223, "slab_gap_eV": 3.596, "highest_filled_state_shares": {"O": 0.96, "Si": 0.0, "Hf": 0.04, "Ta": 0.0, "Y": 0.0}, "lowest_empty_state_shares": {"O": 0.36, "Si": 0.01, "Hf": 0.11, "Ta": 0.47, "Y": 0.05}, "threshold_shift_V": -1.019, "largest_force_left_eV_per_angstrom": 0.357, "dopants": {"Ta": {"effective_coordination_number": 4.79, "oxygen_bond_angstrom": 1.919, "share_of_its_oxygens_on_Si": 0.27, "share_of_its_oxygens_on_Hf": 0.5}, "Y": {"effective_coordination_number": 3.87, "oxygen_bond_angstrom": 2.211, "share_of_its_oxygens_on_Si": 0.38, "share_of_its_oxygens_on_Hf": 0.38}}, "Si_O_Si_bridges": 43, "oxygens_on_one_Si": 10, "O_O_bonds": 0}, "structure_from_the_learned_potentials": {"cell_angstrom": [10.5, 10.5, 30.0], "elements": "O Si O O Si O O O Si O O O Si Si O O Si O O Si Si Si O O O O O O O Si Si O O Si O Si Si O Si O O O O O O O Si O O Si O Si O Si O Si O O O Si O O O Si O O Si Si O O O O O O Hf O O Hf O Hf O Hf O O Hf O O O O O O Hf O O Hf Hf O O Hf O Hf O O O O O O Hf Hf Hf O Hf O Hf Hf O Hf O O O O Hf O O O Hf Hf O O Hf O O O Hf O O Hf O O O Hf O O O O O O O O O Ta O O O Ta O O O O O Ta O Ta O Y Y O O Ta Ta", "tags": "11101001111001111000000001101101110011010000100011111010011010010000101122212222121121212211212111112211211111222112112211221221122212111222122111111111111111111111111111", "positions_angstrom": [[10.038, 6.305, 15.405], [6.839, 9.163, 12.036], [5.97, 6.175, 9.336], [5.727, 4.44, 7.52], [2.856, 8.198, 10.967], [9.86, 3.636, 6.12], [4.069, 10.345, 7.858], [5.81, 10.375, 11.66], [9.635, 9.253, 12.391], [7.07, 4.039, 10.019], [5.0, 6.042, 14.731], [3.89, 1.062, 5.516], [5.192, 7.603, 6.304], [5.947, 1.395, 11.147], [0.644, 5.052, 10.155], [3.245, 5.688, 9.326], [1.655, 6.089, 9.426], [2.062, 2.992, 5.869], [9.553, 6.292, 6.278], [6.739, 4.906, 8.677], [4.602, 10.347, 6.313], [10.162, 10.208, 6.746], [0.714, 2.523, 8.056], [4.682, 3.587, 5.432], [3.867, 2.398, 7.774], [6.142, 8.252, 13.176], [3.287, 7.565, 12.339], [0.279, 1.008, 5.948], [8.969, 2.35, 9.382], [8.51, 8.662, 9.64], [3.622, 2.554, 6.155], [1.601, 7.423, 10.314], [7.325, 8.272, 10.744], [5.559, 8.694, 14.632], [6.201, 0.14, 6.481], [4.479, 6.776, 9.148], [0.115, 6.837, 14.008], [0.57, 1.274, 10.516], [4.22, 1.172, 8.8], [3.095, 1.324, 9.945], [7.399, 4.626, 5.544], [4.439, 8.884, 5.606], [8.222, 4.952, 7.991], [5.248, 6.187, 5.509], [5.647, 1.37, 9.54], [1.017, 6.368, 7.985], [5.783, 4.693, 5.927], [9.318, 7.638, 8.614], [1.45, 3.484, 11.984], [0.336, 4.597, 11.668], [2.289, 9.675, 11.054], [2.059, 0.736, 11.024], [6.349, 4.533, 16.821], [8.778, 4.847, 6.444], [9.444, 7.76, 17.918], [7.301, 9.563, 6.983], [8.658, 9.953, 6.205], [0.254, 10.218, 13.042], [1.554, 7.592, 14.247], [10.303, 7.266, 7.369], [7.456, 1.962, 11.476], [10.142, 0.188, 8.3], [4.367, 7.405, 7.674], [8.223, 3.092, 10.6], [7.586, 9.566, 8.586], [0.325, 8.695, 6.715], [10.347, 1.604, 9.067], [0.586, 2.57, 6.44], [9.386, 3.708, 11.621], [6.732, 8.081, 6.581], [9.663, 9.168, 10.719], [4.208, 8.059, 10.084], [8.669, 9.417, 22.554], [5.17, 6.694, 22.753], [1.67, 8.168, 24.139], [9.163, 1.482, 14.926], [3.412, 1.772, 24.563], [10.416, 0.332, 23.033], [5.163, 4.164, 22.556], [10.416, 5.58, 23.04], [3.939, 8.396, 14.693], [5.172, 8.167, 24.143], [2.543, 2.984, 19.463], [10.079, 2.821, 20.352], [6.918, 0.33, 23.04], [3.75, 3.29, 17.185], [6.916, 1.77, 24.568], [7.575, 2.873, 19.419], [10.42, 9.463, 24.506], [1.668, 6.693, 22.751], [6.898, 0.461, 20.882], [8.751, 4.462, 20.384], [1.666, 1.444, 22.747], [3.598, 2.906, 14.379], [8.664, 2.916, 24.144], [1.423, 1.785, 20.594], [4.557, 8.293, 20.049], [0.299, 5.669, 12.841], [5.917, 3.186, 18.277], [3.27, 5.937, 20.607], [1.664, 2.916, 24.14], [6.923, 9.463, 24.516], [6.967, 5.315, 20.943], [6.848, 1.817, 16.796], [3.419, 7.024, 24.563], [4.998, 1.285, 18.621], [3.781, 10.344, 16.841], [5.42, 6.466, 20.206], [2.998, 1.462, 17.847], [10.186, 5.684, 17.326], [10.416, 1.769, 24.564], [3.418, 5.58, 23.038], [8.669, 6.694, 22.752], [2.922, 4.767, 18.576], [1.456, 6.907, 20.506], [8.666, 1.447, 22.75], [0.157, 9.591, 18.395], [6.342, 6.838, 18.313], [3.422, 9.466, 24.514], [10.421, 7.021, 24.567], [10.377, 5.73, 20.961], [8.687, 1.133, 20.114], [5.175, 9.414, 22.558], [5.168, 1.443, 22.754], [6.448, 9.525, 18.412], [8.671, 8.167, 24.14], [6.917, 5.579, 23.041], [1.463, 0.709, 18.859], [1.176, 8.615, 19.723], [3.417, 0.33, 23.037], [6.907, 4.212, 24.517], [1.674, 9.415, 22.553], [10.424, 0.437, 20.946], [5.164, 2.918, 24.142], [1.301, 6.066, 18.699], [5.847, 10.257, 14.923], [5.094, 10.12, 20.349], [8.658, 4.166, 22.559], [6.921, 7.02, 24.568], [1.664, 4.165, 22.557], [5.736, 0.054, 16.892], [10.409, 4.212, 24.513], [3.413, 4.215, 24.514], [2.407, 5.263, 14.973], [1.311, 4.225, 17.196], [8.808, 9.694, 19.403], [2.346, 1.313, 12.508], [9.261, 3.866, 16.679], [7.171, 7.774, 20.537], [8.155, 9.901, 12.652], [7.765, 8.14, 18.874], [0.879, 9.345, 16.619], [3.593, 5.014, 12.612], [6.207, 7.992, 15.97], [5.526, 6.184, 16.584], [4.954, 4.625, 19.238], [8.807, 5.444, 18.714], [3.858, 6.162, 17.323], [9.428, 1.1, 18.001], [3.385, 0.54, 20.889], [3.343, 3.165, 12.614], [0.684, 3.205, 14.479], [2.069, 3.457, 15.616], [4.9, 2.422, 11.838], [2.143, 9.785, 15.109], [10.338, 1.847, 13.101], [1.977, 1.534, 16.095], [9.637, 7.845, 13.181], [3.327, 6.523, 13.929], [8.755, 2.13, 16.573]]}, "structure_after_r2SCAN": {"cell_angstrom": [10.5, 10.5, 30.0], "elements": "O Si O O Si O O O Si O O O Si Si O O Si O O Si Si Si O O O O O O O Si Si O O Si O Si Si O Si O O O O O O O Si O O Si O Si O Si O Si O O O Si O O O Si O O Si Si O O O O O O Hf O O Hf O Hf O Hf O O Hf O O O O O O Hf O O Hf Hf O O Hf O Hf O O O O O O Hf Hf Hf O Hf O Hf Hf O Hf O O O O Hf O O O Hf Hf O O Hf O O O Hf O O Hf O O O Hf O O O O O O O O O Ta O O O Ta O O O O O Ta O Ta O Y Y O O Ta Ta", "tags": "11101001111001111000000001101101110011010000100011111010011010010000101122212222121121212211212111112211211111222112112211221221122212111222122111111111111111111111111111", "positions_angstrom": [[9.729, 6.165, 15.245], [6.749, 9.082, 12.041], [5.982, 6.187, 9.328], [5.727, 4.44, 7.52], [2.769, 8.175, 10.965], [9.86, 3.636, 6.12], [4.069, 10.345, 7.858], [5.752, 10.318, 11.662], [9.549, 9.216, 12.377], [7.022, 3.98, 9.987], [4.609, 5.607, 14.653], [3.89, 1.062, 5.516], [5.192, 7.603, 6.304], [5.891, 1.351, 11.182], [0.645, 4.922, 10.1], [3.252, 5.669, 9.283], [1.646, 6.008, 9.423], [2.062, 2.992, 5.869], [9.553, 6.292, 6.278], [6.739, 4.906, 8.677], [4.602, 10.347, 6.313], [10.162, 10.208, 6.746], [0.714, 2.523, 8.056], [4.682, 3.587, 5.432], [3.867, 2.398, 7.774], [6.07, 8.115, 13.134], [3.173, 7.646, 12.385], [0.279, 1.008, 5.948], [8.912, 2.287, 9.303], [8.489, 8.652, 9.635], [3.622, 2.554, 6.155], [1.558, 7.31, 10.348], [7.306, 8.247, 10.737], [5.479, 8.316, 14.66], [6.201, 0.14, 6.481], [4.479, 6.776, 9.148], [-0.088, 6.701, 13.902], [0.548, 1.279, 10.496], [4.22, 1.172, 8.8], [3.063, 1.282, 9.896], [7.399, 4.626, 5.544], [4.439, 8.884, 5.606], [8.222, 4.952, 7.991], [5.248, 6.187, 5.509], [5.634, 1.365, 9.566], [1.017, 6.368, 7.985], [5.783, 4.693, 5.927], [9.318, 7.638, 8.614], [1.437, 3.399, 11.968], [0.293, 4.444, 11.617], [2.121, 9.629, 10.935], [2.02, 0.714, 10.991], [5.815, 4.256, 16.882], [8.778, 4.847, 6.444], [8.882, 7.694, 17.597], [7.301, 9.563, 6.983], [8.658, 9.953, 6.205], [0.04, 10.275, 13.104], [1.327, 7.484, 14.165], [10.303, 7.266, 7.369], [7.453, 1.885, 11.468], [10.142, 0.188, 8.3], [4.367, 7.405, 7.674], [8.181, 3.021, 10.526], [7.586, 9.566, 8.586], [0.325, 8.695, 6.715], [10.347, 1.604, 9.067], [0.586, 2.57, 6.44], [9.328, 3.596, 11.544], [6.732, 8.081, 6.581], [9.611, 9.199, 10.717], [4.149, 8.029, 10.105], [7.93, 9.223, 22.411], [4.431, 6.5, 22.61], [0.932, 7.974, 23.996], [8.302, 1.601, 15.102], [2.673, 1.579, 24.42], [9.678, 0.138, 22.89], [4.424, 3.971, 22.414], [9.678, 5.387, 22.897], [3.848, 8.058, 14.757], [4.433, 7.974, 24.001], [1.791, 2.86, 19.287], [9.354, 2.68, 20.226], [6.179, 0.136, 22.897], [3.199, 3.092, 17.172], [6.177, 1.576, 24.425], [6.926, 2.724, 19.22], [9.681, 9.27, 24.363], [0.929, 6.5, 22.608], [6.174, 0.293, 20.732], [8.039, 4.357, 20.233], [0.928, 1.25, 22.604], [3.211, 2.883, 14.398], [7.925, 2.723, 24.001], [0.706, 1.658, 20.454], [3.798, 8.157, 19.894], [0.091, 5.612, 12.674], [5.089, 2.977, 18.296], [2.538, 5.812, 20.493], [0.925, 2.722, 23.997], [6.184, 9.27, 24.373], [6.261, 5.147, 20.798], [6.069, 1.708, 16.809], [2.681, 6.83, 24.42], [4.243, 1.032, 18.615], [3.19, 10.256, 16.604], [4.699, 6.359, 20.116], [2.302, 1.301, 17.677], [9.566, 5.727, 17.22], [9.678, 1.575, 24.421], [2.679, 5.387, 22.895], [7.93, 6.5, 22.609], [2.258, 4.643, 18.422], [0.747, 6.782, 20.402], [7.928, 1.253, 22.608], [-0.501, 9.45, 18.185], [5.588, 6.677, 18.252], [2.683, 9.272, 24.372], [9.682, 6.828, 24.424], [9.667, 5.564, 20.822], [7.985, 0.908, 20.033], [4.436, 9.221, 22.415], [4.429, 1.249, 22.611], [5.82, 9.24, 18.201], [7.932, 7.974, 23.998], [6.178, 5.386, 22.898], [0.765, 0.584, 18.704], [0.493, 8.439, 19.504], [2.678, 0.136, 22.894], [6.169, 4.018, 24.375], [0.935, 9.221, 22.41], [9.73, 0.275, 20.801], [4.425, 2.724, 24.0], [0.591, 5.884, 18.602], [5.762, 9.841, 15.088], [4.339, 9.965, 20.252], [7.92, 3.973, 22.417], [6.183, 6.826, 24.426], [0.926, 3.971, 22.414], [5.137, -0.089, 16.858], [9.671, 4.018, 24.371], [2.674, 4.021, 24.372], [1.916, 5.095, 14.613], [0.787, 4.196, 16.902], [8.156, 9.448, 19.256], [2.487, 1.198, 12.436], [8.669, 3.891, 16.904], [6.454, 7.636, 20.407], [8.057, 9.884, 12.661], [7.17, 7.824, 18.751], [0.356, 9.32, 16.433], [3.46, 4.968, 12.418], [6.142, 7.347, 15.784], [5.012, 5.876, 16.52], [4.236, 4.506, 19.184], [8.058, 5.704, 18.706], [3.252, 5.918, 17.101], [8.703, 0.97, 17.949], [2.631, 0.371, 20.779], [3.258, 3.07, 12.615], [0.032, 3.079, 14.238], [1.442, 3.362, 15.355], [4.936, 2.386, 11.94], [1.729, 9.614, 14.982], [9.332, 1.624, 13.281], [1.392, 1.472, 15.886], [9.492, 7.796, 13.098], [3.092, 6.333, 13.802], [7.946, 2.206, 16.779]]}, "run_times": ["melt and quench of 2 cells with the learned potential PET-MAD, 64 runs (170 atoms): 2,291 to 6,774 s each on 4 vCPUs (AMD EPYC, Intel Xeon).", "r²SCAN relaxation, 128 runs (170 atoms): 118 to 1,296 s each on 16 vCPUs (AMD EPYC, Intel Xeon).", "HSE06 single point, 4 runs (170 atoms): 442 to 1,157 s each on 16 vCPUs (AMD EPYC)."]}